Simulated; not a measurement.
{"formula": "Ba2ScPt7As3", "space_group": "I-4m2", "property": "plasma frequency and Fermi velocity", "method": {"name": "r²SCAN", "program": "The DFT code and BoltzTraP2 26.3.1", "known_error": "In our tests on 28 metals, its plasma frequencies missed the measured ones by 13% in the median and were mostly too high, most of all in the magnets Fe and FeSn, at 1.7 and 2.6 times the measured."}, "notes": ["BoltzTraP2 interpolated the bands from 218 irreducible k-points. The sums over the Fermi surface are at 300 K, without spin–orbit coupling. The plasma frequency is Drude's, unscreened. All electrons are taken to have one mean free path λ, which isn't calculated. Correlations that make electrons heavier are left out."], "values": {"plasma_frequency_eV": 2.38, "rms_fermi_velocity_1e5_m_per_s": 3.4, "resistivity_times_mean_free_path_1e-16_ohm_m2": 32.0, "lowest_plasma_frequency_eV": 1.59, "highest_plasma_frequency_eV": 2.69, "resistivity_times_mean_free_path_along_best_axis_1e-16_ohm_m2": 24.5, "resistivity_times_mean_free_path_along_worst_axis_1e-16_ohm_m2": 83.5}, "structure": {"cell": {"a": 4.265, "c": 28.361}, "sites": [["Ba", "4e", 0, 0, 0.1636], ["Sc", "2a", 0, 0, 0], ["Pt", "2b", 0, 0, 0.5], ["Pt", "4e", 0, 0, 0.2955], ["Pt", "4f", 0, 0.5, 0.0647], ["Pt", "4f", 0, 0.5, 0.5658], ["As", "2c", 0, 0.5, 0.25], ["As", "4e", 0, 0, 0.3857]], "relaxed_in": "r²SCAN", "starting_structure": "a calculated one, made by putting other elements into a structure from the Materials Project or the Crystallography Open Database and relaxing it with the learned potential PET-OMat"}, "ground_state": {"method": "r²SCAN", "program": "dft", "energy_above_hull_meV_per_atom": 31, "magnetic_order": "none"}, "notes_on_the_results": {"notes": ["The plasma frequency is 2.69 eV in the ab plane and 1.59 along c, with a root mean square of 2.38. On their own k-mesh, these sums have 0.37 states per eV and atom at the Fermi level.", "The resistivity times λ is 24.5 × 10⁻¹⁶ Ω m² in the ab plane and 83.5 along c, with a harmonic mean of 32.0."]}, "run_times": {"this_property": ["r²SCAN single point with band energies, 5 runs (13 atoms, 243 k-points): from 17 s (bands at 40 k-points) to 62 s (bands at 320 k-points) on 16 vCPUs (AMD EPYC), summing to 3.3 min.", "BoltzTraP2, band interpolation and Boltzmann transport, 3 runs (13 atoms, 9 bands): from 4 s (40 irreducible k-points) to 5 s (218 irreducible k-points) on 4 vCPUs (AMD EPYC), summing to 13 s.", "Together these used 54 vCPU-minutes."]}}